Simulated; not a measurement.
{"formula": "V2CrB6", "space_group": "P6/mmm", "property": "magnetic moments under pressure", "method": {"name": "r²SCAN, from cells of slightly less and more volume with the shape and atoms relaxed, at 0 K", "program": "dft", "known_error": "In our tests of r²SCAN on three strongly magnetic metals, the net moment's fall with pressure was within 12% of the measured one in two of them, but three times too small in YFe₂, and in 29 crystals whose d ln m/d ln V was 1 or more, another meta-GGA found no magnetic order in half, and typically differed by a factor of two in the rest."}, "notes": ["The remaining notes are on the crystal's structure and ground state.", "r²SCAN puts the magnetic metals Cr, Fe and Co too low in energy beside many of their compounds, so one that has been made can seem unstable, most of all where that element is among its competing phases.", "r²SCAN can give a metal moments that are too large, or that the real one lacks, and can choose the wrong order."], "caution": "The crystal's structure or ground state is in some doubt; see the notes after the results.", "values": {"log_moment_slope_with_log_volume": 2.38, "hydrostatic_bulk_modulus_GPa": 267}, "structure": {"cell": {"a": 5.154, "c": 3.037}, "sites": [["V", "2c", "1/3", "2/3", 0], ["Cr", "1a", 0, 0, 0], ["B", "6k", 0.3326, 0, 0.5]], "relaxed_in": "r²SCAN", "starting_structure": "a calculated one from the Alexandria database"}, "ground_state": {"method": "r²SCAN", "program": "dft", "energy_above_hull_meV_per_atom": 6, "magnetic_order": "ferromagnetic", "kind_of_order_is_decided_in_this_method": false}, "notes_on_the_results": {"notes": ["With 2% less and more volume (steps of 0.02 in ln V), and the shape and atoms relaxed, in the same magnetic order, the pressure changes by +5.56 and −5.11 GPa, which is a bulk modulus of 267 GPa. Each 1% of volume changes a by 0.28% and c by 0.44%.", "The integral of the spin density's size, which is 0.29 μB per atom, changes by −4.79% when squeezed and by +4.73% when stretched, so d ln m/d ln V is 2.38. The net moment changes by −0.073 and +0.072 μB per formula unit.", "The remaining notes are on the crystal's structure and ground state.", "The magnetic order is undecided, since the lowest states are too close to rank with confidence."]}, "run_times": {"this_property": ["r²SCAN relaxation in a fixed cell, 5 runs (9 atoms, 1,600 k-points, spin-polarised): from 8 s (2 steps) to 15 s (3 steps) on 16 vCPUs (AMD EPYC), summing to 58 s."]}}